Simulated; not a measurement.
{"formula": "Sr3SnCl8", "space_group": "I4/mmm", "property": "Mössbauer parameters", "of": {"nucleus": "119Sn"}, "method": {"name": "r²SCAN+rVV10", "program": "dft", "known_error": "In our tests its isomer shifts missed 27 measured ones by 0.12 mm/s on average, and its splittings were typically a quarter off, and too large for tin(II)."}, "notes": ["The parameters are for atoms at rest. Velocities are for the γ ray of 23.87 keV. The splitting has the sign of eQVzz, for the excited level's tabulated quadrupole moment Q of −132 mb (Stone, IAEA, INDC(NDS)-0833, 2021).", "The isomer shift is against CaSnO₃ or SnO₂, from the density at the nucleus by a straight line that is fitted to the measured shifts of 27 sites. How well it ranks similar crystals hasn't been tested.", "Spin–orbit coupling is left out, which can move the gradients at and beside Sn. In our tests it moved some heavy elements' by next to nothing, and Bi's in Bi₂Se₃ by over half.", "The remaining notes are on the crystal's structure and ground state.", "The gap of a halide in r²SCAN+rVV10 is typically 25 to 35% too narrow, by our tests.", "With spin–orbit coupling a gap in r²SCAN+rVV10 is usually too narrow, so it needn't be nearer the real one than the gap without."], "structure": {"cell": {"a": 6.927, "c": 13.853}, "sites": [["Sr", "2a", 0, 0, 0], ["Sr", "4d", 0, 0.5, 0.25], ["Sn", "2b", 0, 0, 0.5], ["Cl", "16m", 0.2487, 0.2487, 0.3756]], "relaxed_in": "r²SCAN+rVV10", "starting_structure": "a calculated one, made by putting other elements into a structure from the Materials Project or the Crystallography Open Database and relaxing it with the learned potential PET-OMat"}, "values": {"sites": {"Sn": {"isomer_shift_mm_per_s": 4.4, "quadrupole_splitting_mm_per_s": -0.01, "Vzz_1e21_V_per_m2": 0.062, "asymmetry": 0, "Vzz_axis": "along c"}}}, "ground_state": {"method": "r²SCAN+rVV10", "program": "dft", "energy_above_hull_meV_per_atom": 25, "magnetic_order": "none"}, "notes_on_the_results": {"notes": ["By Löwdin's projections, Sn's valence shell holds 1.95 s and 1.21 p electrons, of which the p orbital along the axis of Vzz holds 0.40 electrons, and the two across it 0.40 each on average. These counts move charge from anions to cations, so they compare only between sites with like neighbours, and to about 0.03 electron. In our tests an imbalance of under 0.2 electron followed the gradient poorly. In a few test crystals an s electron was worth about +3.6 mm/s of shift, and a p electron −0.4."]}, "run_times": {"this_property": ["r²SCAN+rVV10 single point with electric field gradients (12 atoms, 147 k-points): 28 s on 4 vCPUs (Intel Xeon).", "r²SCAN+rVV10 single point (12 atoms, 147 k-points): 35 s on 4 vCPUs (Intel Xeon).", "Together these used 4.2 vCPU-minutes."]}}